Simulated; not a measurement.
{"formula": "Ru2CrGa", "space_group": "Fm-3m", "property": "magnetic moments under pressure", "method": {"name": "r²SCAN, from cells of slightly less and more volume with the shape and atoms relaxed, at 0 K", "program": "dft", "known_error": "In our tests of r²SCAN on three strongly magnetic metals, the net moment's fall with pressure was within 12% of the measured one in two of them, but three times too small in YFe₂, and in 29 crystals whose d ln m/d ln V was 1 or more, another meta-GGA found no magnetic order in half, and typically differed by a factor of two in the rest."}, "notes": ["The remaining notes are on the crystal's structure and ground state.", "r²SCAN can give a metal moments that are too large, or that the real one lacks, and can choose the wrong order."], "caution": "Some of these results are doubtful; see the notes after them.", "values": {"log_moment_slope_with_log_volume": 3.46, "hydrostatic_bulk_modulus_GPa": 221}, "structure": {"cell": {"a": 5.96}, "sites": [["Ru", "8c", 0.25, 0.25, 0.25], ["Cr", "4a", 0, 0, 0], ["Ga", "4b", 0.5, 0.5, 0.5]], "relaxed_in": "r²SCAN", "starting_structure": "a calculated one from the Open Quantum Materials Database"}, "ground_state": {"method": "r²SCAN", "program": "dft", "energy_above_hull_meV_per_atom": 0, "magnetic_order": "antiferromagnetic"}, "notes_on_the_results": {"notes": ["With 2% less and more volume (steps of 0.02 in ln V), and the shape and atoms relaxed, in the same magnetic order, the pressure changes by +4.70 and −4.13 GPa, which is a bulk modulus of 221 GPa.", "The integral of the spin density's size, which is 0.59 μB per atom, changes by −6.56% when squeezed and by +7.28% when stretched, so d ln m/d ln V is 3.46.", "Its elastic constants didn't settle whether the structure is mechanically stable, and these results are for it with its symmetry kept.", "The remaining notes are on the crystal's structure and ground state.", "In its magnetic order, a distortion strains the crystal by up to 0.3%, which is averaged out in the structure that is given."]}, "run_times": {"this_property": ["r²SCAN relaxation in a fixed cell, 5 runs (8 atoms, 810 k-points, spin-polarised, 1 step): 11 to 14 s each on 16 vCPUs (AMD EPYC), summing to 64 s."]}}